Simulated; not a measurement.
{"formula": "La4NiGa3", "space_group": "Pmm2", "property": "electric field gradients and quadrupole couplings", "method": {"name": "r²SCAN", "program": "our DFT code", "known_error": "In our tests on 74 crystals, 83 quadrupole couplings of various elements lay typically 10% from the measured ones, and within 25% four times in five, though small ones can be far off."}, "notes": ["The gradients are for atoms at rest. Vzz is the tensor's principal value of largest size. A coupling is the size of eQVzz/h, for the isotope's tabulated quadrupole moment Q (Stone, IAEA, INDC(NDS)-0833, 2021). A site's number counts its element's sites in the structure's order.", "The gradient at Ni is less sure than the known error says. In our repeats of gradients over 0.3 × 10²¹ V/m² that passed our other checks, our DFT code's and VASP's sizes differed by over a quarter at 17 of 48 sites of Ni and 12 of 44 of Ir, against 4% of all others."], "caution": "Some of these results are doubtful; see the notes after them.", "values": {"sites": {"La1": {"Vzz_1e21_V_per_m2": 7.33, "asymmetry": 0.31, "isotope": "139La", "quadrupole_coupling_size_MHz": 36.5, "highest_NQR_line_MHz": 7.75}, "La2": {"Vzz_1e21_V_per_m2": 8.61, "asymmetry": 0.75, "isotope": "139La", "quadrupole_coupling_size_MHz": 42.9, "highest_NQR_line_MHz": 8.63}, "La3": {"Vzz_1e21_V_per_m2": 2.72, "asymmetry": 0.11, "isotope": "139La", "quadrupole_coupling_size_MHz": 13.5, "highest_NQR_line_MHz": 2.89}, "La4": {"Vzz_1e21_V_per_m2": -9.45, "asymmetry": 0.75, "isotope": "139La", "quadrupole_coupling_size_MHz": 47.1, "highest_NQR_line_MHz": 9.48}, "Ni": {"Vzz_1e21_V_per_m2": -5.63, "asymmetry": 0.91, "isotope": "61Ni", "quadrupole_coupling_size_MHz": 22.0, "highest_NQR_line_MHz": 12.5}, "Ga1": {"Vzz_1e21_V_per_m2": -1.98, "asymmetry": 0.49, "Vzz_axis": "along b", "isotope": "69Ga", "quadrupole_coupling_size_MHz": 8.18, "highest_NQR_line_MHz": 4.25}, "Ga2": {"Vzz_1e21_V_per_m2": 2.2, "asymmetry": 0.38, "Vzz_axis": "along c", "isotope": "69Ga", "quadrupole_coupling_size_MHz": 9.08, "highest_NQR_line_MHz": 4.65}, "Ga3": {"Vzz_1e21_V_per_m2": 2.73, "asymmetry": 0.25, "Vzz_axis": "along a", "isotope": "69Ga", "quadrupole_coupling_size_MHz": 11.3, "highest_NQR_line_MHz": 5.71}}}, "structure": {"cell": {"a": 4.316, "b": 4.599, "c": 10.657}, "sites": [["La", "1a", 0, 0, 0], ["La", "1b", 0, 0.5, 0.4509], ["La", "1c", 0.5, 0, 0.6876], ["La", "1d", 0.5, 0.5, 0.1871], ["Ni", "1a", 0, 0, 0.2681], ["Ga", "1b", 0, 0.5, 0.7618], ["Ga", "1c", 0.5, 0, 0.3818], ["Ga", "1d", 0.5, 0.5, 0.901]], "relaxed_in": "r²SCAN", "starting_structure": "a calculated one from the Alexandria database"}, "ground_state": {"method": "r²SCAN", "program": "our DFT code", "energy_above_hull_meV_per_atom": 40, "magnetic_order": "none"}, "notes_on_the_results": {"notes": ["By Löwdin's projections, Ga1's p orbital along the axis of Vzz holds 0.83 electrons, and the two across it 0.76 each on average; Ga2's p orbital along the axis of Vzz holds 0.86 electrons, and the two across it 0.84 each on average; Ga3's p orbital along the axis of Vzz holds 0.72 electrons, and the two across it 0.82 each on average. These counts move charge from anions to cations, so they compare only between sites with like neighbours, and to about 0.03 electron. In our tests an imbalance of under 0.2 electron followed the gradient poorly.", "At La1, La2, La3, La4 and Ni, a coarser mesh of k-points may change the gradient by up to a quarter, or by 0.04 × 10²¹ V/m² where it is small.", "Where the asymmetry is near 1, Vzz's sign and axis say little."]}, "run_times": {"this_property": ["Our DFT code, r²SCAN single point with electric field gradients, 2 runs (8 atoms): 22 s (880 k-points) and 52 s (1,820 k-points) on 16 vCPUs (AMD EPYC).", "Our DFT code, r²SCAN single point (8 atoms, 432 k-points): 70 s on 4 vCPUs (AMD EPYC).", "Together these used 24 vCPU-minutes."]}}